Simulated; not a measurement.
{"formula": "CaAlAtO6", "space_group": "P-31c", "property": "electric field gradients and quadrupole couplings", "method": {"name": "r²SCAN", "program": "dft", "known_error": "In our tests on 74 crystals, 83 quadrupole couplings of various elements lay typically 10% from the measured ones, and within 25% four times in five, though small ones can be far off."}, "notes": ["The gradients are for atoms at rest. Vzz is the tensor's principal value of largest size. A coupling is the size of eQVzz/h, for the isotope's tabulated quadrupole moment Q (Stone, IAEA, INDC(NDS)-0833, 2021).", "Spin–orbit coupling is left out, which can move the gradients at and beside At. In our tests it moved some heavy elements' by next to nothing, and Bi's in Bi₂Se₃ by over half.", "We haven't compared a gradient at At with measurement, so the known error doesn't cover it.", "The remaining notes are on the crystal's structure and ground state.", "Nearly all the compounds of At from which the hull is built are copies of like elements' compounds, so a missing competing phase is likelier than usual.", "Spin–orbit coupling, left out unless a result names it, is strong in At. In our r²SCAN tests it raised four astatides' formation energies by 0.2 eV per At atom, lowered KAtF₄'s by as much, and narrowed the astatides' gaps by up to 0.9 eV.", "The gap in r²SCAN is typically 20 to 30% too narrow, by our tests."], "structure": {"cell": {"a": 5.135, "c": 10.161}, "sites": [["Ca", "2b", 0, 0, 0], ["Al", "2c", "1/3", "2/3", 0.25], ["At", "2d", "2/3", "1/3", 0.25], ["O", "12i", 0.0118, 0.377, 0.1431]], "relaxed_in": "r²SCAN", "starting_structure": "a guess, made by putting other elements into another crystal's structure, with its cell estimated from like compounds, by learned potentials and a fit to DFT's volumes"}, "values": {"sites": {"Ca": {"Vzz_1e21_V_per_m2": -1.21, "asymmetry": 0.0, "isotope": "43Ca", "quadrupole_coupling_size_MHz": 1.19, "highest_NQR_line_MHz": 0.256}, "Al": {"Vzz_1e21_V_per_m2": 0.31, "asymmetry": 0.0, "Vzz_axis": "along c", "isotope": "27Al", "quadrupole_coupling_size_MHz": 1.09, "highest_NQR_line_MHz": 0.328}, "At": {"Vzz_1e21_V_per_m2": 5.0, "asymmetry": 0.0}, "O": {"Vzz_1e21_V_per_m2": 13.8, "asymmetry": 0.31, "isotope": "17O", "quadrupole_coupling_size_MHz": 8.53, "highest_NQR_line_MHz": 2.51}}}, "ground_state": {"method": "r²SCAN", "program": "dft", "energy_above_hull_meV_per_atom": 63, "magnetic_order": "none"}, "notes_on_the_results": {"notes": ["By Löwdin's projections, Al's p orbital along the axis of Vzz holds 0.43 electrons, and the two across it 0.44 each on average. These counts move charge from anions to cations, so they compare only between sites with like neighbours, and to about 0.03 electron. In our tests an imbalance of under 0.2 electron followed the gradient poorly."]}, "run_times": {"this_property": ["r²SCAN single point with electric field gradients (18 atoms, 256 k-points): 29 s on 4 vCPUs (Intel Xeon).", "r²SCAN single point (18 atoms, 256 k-points): 44 s on 4 vCPUs (Intel Xeon).", "Together these used 4.9 vCPU-minutes."]}}